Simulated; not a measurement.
{"formula": "VCrMnRu", "space_group": "F-43m", "property": "orbital make-up of the electronic states", "method": {"name": "r²SCAN, with Löwdin's projections of the states", "program": "our DFT code", "known_error": "In our tests on 61 crystals, our DFT code and VASP agreed within 0.05 eV on a centre and 1 point on a share nine times in ten, but another choice of orbitals often changes a share by 10 to 60% of itself, and typically moves a centre by 0.1 eV, or by 0.3 for an early metal's d and 0.7 for a metal's p."}, "notes": ["Our DFT code projects the states on free atoms' orbitals, made orthogonal by Löwdin's method, and our own script averages over energy, so counts and shares are approximate.", "A shell's centre is the mean energy of the middle 80% of its filled states, over all its element's atoms, and its marks are the means around their 10% and 90% points. Its count includes its share of the bonds, so a formally empty shell has one too.", "Energies are from the Fermi level, and states are counted down to −12 eV, or −17 for V 3d and Cr 3d. A shell may have gaps between its marks, so its centre is a mean and needn't be a level. Weight in a distant band can pull a mark far out, and the centre too.", "Densities of states are of both spins, and are converged to about 5%, except beside narrow peaks and in dips. Those at the Fermi level are averaged over about 0.1 eV, so beside a steep edge they take in its tail.", "The rest of the states lies in shells that aren't named, such as most elements' outer s, or in no orbital, as between the atoms. Most metals' empty p shells aren't projected on, so their neighbours' counts and shares take in part of that weight.", "The remaining notes are on the crystal's structure and ground state.", "r²SCAN puts the magnetic metals Cr, Fe and Co too low in energy beside many of their compounds, so one that has been made can seem unstable, most of all where that element is among its competing phases.", "r²SCAN can give a metal moments that are too large, or that the real one lacks, and can choose the wrong order."], "values": {"filled_shells": {"V 3d": {"electrons_per_atom": 3.9, "centre_eV": -2.24, "lower_mark_eV": -4.4, "upper_mark_eV": -0.8}, "Cr 3d": {"electrons_per_atom": 5.0, "centre_eV": -2.56, "lower_mark_eV": -4.3, "upper_mark_eV": -1.2}, "Mn 3d": {"electrons_per_atom": 5.5, "centre_eV": -3.12, "lower_mark_eV": -4.6, "upper_mark_eV": -1.1}, "Ru 4d": {"electrons_per_atom": 7.4, "centre_eV": -3.02, "lower_mark_eV": -4.7, "upper_mark_eV": -1.1}}, "states_at_the_fermi_level_per_eV_per_atom": 0.2, "mean_states_per_eV_per_atom_in_ranges_from_the_fermi_level": {"−1.5 to 0 eV": 0.79, "−0.3 to 0 eV": 0.13, "0 to 0.3 eV": 0.54, "0 to 1.5 eV": 1.1}, "shares_at_the_fermi_level_percent": {"V 3d": 30, "Cr 3d": 23, "Ru 4d": 15, "Mn 3d": 11, "the rest": 21}, "states_at_the_fermi_level_per_eV_per_atom_of_its_element": {"V 3d": 0.24, "Cr 3d": 0.18, "Mn 3d": 0.088, "Ru 4d": 0.12}}, "structure": {"cell": {"a": 5.996}, "sites": [["V", "4a", 0, 0, 0], ["Cr", "4c", 0.25, 0.25, 0.25], ["Mn", "4b", 0.5, 0.5, 0.5], ["Ru", "4d", 0.75, 0.75, 0.75]], "relaxed_in": "r²SCAN", "starting_structure": "a calculated one from the Alexandria database"}, "ground_state": {"method": "r²SCAN", "program": "our DFT code", "energy_above_hull_meV_per_atom": 10, "magnetic_order": "ferrimagnetic"}, "notes_on_the_results": {"notes": ["Within 1.5 eV of the Fermi level the density of states, per eV and atom and averaged over about 0.1 eV, is highest (2.04) at +1.05 eV. Within 1.5 eV of the Fermi level it is lowest (0.12) at −0.10 eV."]}, "run_times": {"this_property": ["Our DFT code, r²SCAN single point with density of states (4 atoms, 10×10×10 k-mesh, 19×19×19 k-mesh for the density of states, spin-polarised): 1.8 min on 4 vCPUs (Intel Xeon)."]}}